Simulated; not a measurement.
{"formula": "RbNa2GaP2", "space_group": "Ibam", "property": "electric field gradients and quadrupole couplings", "method": {"name": "r²SCAN+rVV10", "program": "dft", "known_error": "In our tests on 74 crystals, 83 quadrupole couplings of various elements lay typically 10% from the measured ones, and within 25% four times in five, though small ones can be far off."}, "notes": ["The gradients are for atoms at rest. Vzz is the tensor's principal value of largest size. A coupling is the size of eQVzz/h, for the isotope's tabulated quadrupole moment Q (Stone, IAEA, INDC(NDS)-0833, 2021).", "The remaining notes are on the crystal's structure and ground state.", "The gap in r²SCAN+rVV10 is typically 20 to 30% too narrow, by our tests."], "caution": "Some of these results are doubtful; see the notes after them.", "structure": {"cell": {"a": 8.299, "b": 11.165, "c": 6.631}, "sites": [["Rb", "4a", 0, 0, 0.25], ["Na", "8j", 0.161, 0.3139, 0], ["Ga", "4b", 0.5, 0, 0.25], ["P", "8j", 0.1644, 0.6025, 0]], "relaxed_in": "r²SCAN+rVV10", "starting_structure": "a calculated one from the Open Quantum Materials Database"}, "values": {"sites": {"Rb": {"Vzz_1e21_V_per_m2": -9.68, "asymmetry": 0.1, "isotope": "87Rb", "quadrupole_coupling_size_MHz": 31.2, "highest_NQR_line_MHz": 15.6}, "Na": {"Vzz_1e21_V_per_m2": -1.97, "asymmetry": 0.13, "isotope": "23Na", "quadrupole_coupling_size_MHz": 4.96, "highest_NQR_line_MHz": 2.49}, "Ga": {"Vzz_1e21_V_per_m2": -2.04, "asymmetry": 0.95, "Vzz_axis": "along c", "isotope": "69Ga", "quadrupole_coupling_size_MHz": 8.42, "highest_NQR_line_MHz": 4.8}, "P": {"Vzz_1e21_V_per_m2": 4.81, "asymmetry": 0.8}}}, "ground_state": {"method": "r²SCAN+rVV10", "program": "dft", "energy_above_hull_meV_per_atom": 80, "magnetic_order": "none"}, "notes_on_the_results": {"notes": ["By Löwdin's projections, Ga's p orbital along the axis of Vzz holds 0.63 electrons, and the two across it 0.72 each on average. These counts move charge from anions to cations, so they compare only between sites with like neighbours, and to about 0.03 electron. In our tests an imbalance of under 0.2 electron followed the gradient poorly.", "Where the asymmetry is near 1, Vzz's sign and axis say little."]}, "run_times": {"this_property": ["r²SCAN+rVV10 single point with electric field gradients (12 atoms, 144 k-points): 22 s on 4 vCPUs (Intel Xeon).", "r²SCAN+rVV10 single point (12 atoms, 144 k-points): 30 s on 4 vCPUs (Intel Xeon).", "Together these used 3.5 vCPU-minutes."]}}